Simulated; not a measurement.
{"step": "CH3C(CH3)N* → CH3C(CH2)N* + H*", "face": "hexagonal MoSi₂(10-11)", "about": "Part of a network of reactions for the thermal atomic layer deposition of MoSi2 on itself. The slab was cut from the crystal at rev-vdW-DF2's lattice (a = 4.612, c = 6.600 Å), and is 6.8 Å thick, with its lowest 45% of atoms held and Si outermost. In rev-vdW-DF2 it had the lowest surface energy, by only 0.7%, of 24 endings of 6 low-index faces that aren't polar, each in its smallest cell, at chemical potentials midway between those of the film's equilibria with its two neighbouring solids. In rev-vdW-DF2's tests of this slab with Cl, CO and an adatom, a finer k-mesh than the energies' moved an energy of adsorption by up to 0.02 eV (1.5%), a wider cell (where the site was the same) by 0.02 eV (1.3%), and more held layers by 0.03 eV (2.0%), where the percentages are of those energies' mean size. The solid MoSi2 of a cycle's reactions is the usual form, against which this one's static energy is +0.028 eV an atom in rev-vdW-DF2. The film is taken to be this form of the crystal, though it may grow in another, or be amorphous.", "method": "Plane-wave PAW DFT in our DFT code. rev-vdW-DF2 made the structures and vibrations, from starts that learned potentials proposed, and r²SCAN+rVV10, optB88-vdW and RPBE are single points on those structures. optB88-vdW is close kin to rev-vdW-DF2, so their agreement shows little, and RPBE has no dispersion, so it binds large fragments too weakly. A star marks what is adsorbed. Each fragment is alone in its cell on a clean face, where a film that grows is crowded and rough. Energies are electronic, with no zero-point energy unless they say so. The slab is Mo18Si42, with its lowest 27 atoms held, in a cell of 1.07 nm² by 25 Å, with a dipole correction. Its k-mesh is 2×2 shifted for structures and 3×3 for energies, which are extrapolated from a Gaussian smearing of 0.2 eV. Each energy had a search for lower electronic states. rev-vdW-DF2's also tested for a magnet, and the other methods have spin only where it found one. Wavenumbers are with the slab held still, so by the reduced mass the stretch of a bond to one of its atoms is too low, by up to about half where that atom is much the lighter. Reactants and products are each at their lowest found, and apart, from runs that aren't among those timed here. Atoms count as bonded within 1.22 times the sum of their covalent radii plus 0.1 Å, and hollows of different stacking aren't told apart.", "search": "The learned potential PET-MAD began 18 scans and 40 guesses with the bonds half made, and refined the lowest, which it also tried at 24 other places. Another learned potential climbed from 32 copies of the lowest tops. DFT tried 4 of the lowest paths, and a lower one may exist. Moves between sites and conformers are taken to be faster than the step. One calculator jumped between all these structures, which is the likely cause of any warning on its trajectory's energy.", "known_errors": ["Against 15 barriers of small molecules on Ru, Rh, Ir and NiAl, derived from measurements (three are those of functionals that match molecular beams, one of them RPBE), the mean absolute error was 0.41 eV (46% of the mean size) in rev-vdW-DF2, 0.50 (55%) in r²SCAN+rVV10, 0.35 (39%) in optB88-vdW and 0.16 (18%) in RPBE. On average rev-vdW-DF2 put the 7 from the gas 0.56 eV (77%) too low, the 5 splittings on the surface 0.29 eV (31%) too low and the 3 recombinations 0.28 eV (22%) too high. In rev-vdW-DF2, 29 differences between them of over 0.2 eV (0.87 on average) were 58% off, and 86% had the right sign. So rev-vdW-DF2 missed our pass mark (0.2 eV and 25%, with differences under 50% off and 85% right in sign). RPBE met it. Trends between faces are barely tested. No measured case had a halogen, a precursor or a large ligand, or was on Mo or a silicide.", "A random 162 steps were searched again on PET-MAD alone, about three times as hard and from another seed. In rev-vdW-DF2 its top was over 0.1 eV lower (about 14% of a typical barrier) in 24, and that much higher in 11. Only 10 of the lower ones were converged saddles that lead to the products, and those were at most 0.5 eV lower.", "As a test of the program alone, VASP made r²SCAN+rVV10 single points on the same structures for 1099 steps of smaller fragments without spin. Its barriers differed from our DFT code's by a mean 0.004 eV (0.6% of their mean size), and by at most 0.03."], "outcome": "The top is a saddle that was converged on DFT's forces, with a negative curvature along its mode. DFT relaxations from its two sides gave the structures before and after it. Those could stop at 0.05 eV/Å, so either may be a shelf and no true minimum.", "top_above_the_reactants_eV": {"rev-vdW-DF2": 1.2, "r²SCAN+rVV10": 1.33, "optB88-vdW": 1.2, "RPBE": 1.35, "range": "0.15 eV, 12% of their mean size (0.13 eV without RPBE)"}, "reaction_energy_eV": {"rev-vdW-DF2": 0.09, "r²SCAN+rVV10": 0.08, "optB88-vdW": 0.09, "RPBE": 0.34, "range": "0.26 eV, 173% of their mean size (0.01 eV without RPBE)", "signs": "agree"}, "rates": {"about": "By transition-state theory, at kT/h over the highest in free energy of the top and the two sides, with no tunnelling, diffusion or count of equivalent paths. Where two fragments meet, a constant is per site, and is to be multiplied by both coverages. The adsorbate's atoms vibrate harmonically on a rigid slab, with imaginary modes and those under 50 cm⁻¹ raised to that, which understates the entropy of what is loosely bound.", "°C": [200, 300, 400], "forward": {"rev-vdW-DF2_zero_point_change_to_the_top_eV": -0.16, "rev-vdW-DF2_prefactor_over_the_top_at_300_°C_per_s": "1.1e+12", "log10_rate_constant_per_s": {"rev-vdW-DF2": [0.9, 2.9, 4.3], "r²SCAN+rVV10": [-0.5, 1.7, 3.3], "optB88-vdW": [0.9, 2.9, 4.2], "RPBE": [-0.7, 1.6, 3.2], "range": [1.6, 1.3, 1.1], "range_without_RPBE": [1.4, 1.2, 1.0]}}, "backward": {"rev-vdW-DF2_zero_point_change_to_the_top_eV": -0.05, "rev-vdW-DF2_prefactor_over_the_top_at_300_°C_per_s": "1.6e+13", "log10_rate_constant_per_s": {"rev-vdW-DF2": [1.8, 3.9, 5.3], "r²SCAN+rVV10": [0.3, 2.6, 4.3], "optB88-vdW": [1.8, 3.9, 5.3], "RPBE": [2.9, 4.8, 6.1], "range": [2.6, 2.2, 1.8], "range_without_RPBE": [1.5, 1.3, 1.0]}}}, "in_rev-vdW-DF2": {"apart": {"CH3C(CH3)N*": "N to 1 Mo and 1 Si", "CH3C(CH2)N*": "C to 1 Si; N to 1 Mo and 1 Si", "H*": "H to 1 Mo and 1 Si"}, "along_the_path": {"before": {"eV_against_the_top_on_the_structures_mesh": -1.19, "parting_C6–H7_Å": 1.11, "bonded": "N to 1 Mo and 1 Si"}, "top": {"eV_against_the_top_on_the_structures_mesh": 0.0, "parting_C6–H7_Å": 1.76, "bonded": "H to 1 Si; N to 1 Mo and 1 Si"}, "after": {"eV_against_the_top_on_the_structures_mesh": -0.25, "parting_C6–H7_Å": 2.81, "bonded": "H to 1 Si; N to 1 Mo and 1 Si"}}, "at_the_top": {"bonds_to_the_slab_Å": {"H7–Si(s)": [1.61], "N10–Si(s)": [1.78], "N10–Mo(s)": [2.13]}, "own_bonds_Å": {"C1–C5": 1.51, "C5–C6": 1.39, "C5–N10": 1.36}, "bader_charge_e": -1.39, "bader_charges_e": {"C1": 0.01, "C5": 0.47, "C6": -0.07, "N10": -1.53}, "work_function_eV": {"clean": 5.07, "with_it": 4.47}, "d_band_centre_of_the_bonded_atoms_when_clean_eV": -0.1, "largest_move_of_a_slab_atom_Å": 0.35, "wavenumbers_cm-1": "769i 73 125 160 217 235 280 362 483 527 617 661 781 857 931 980 997 1036 1270 1290 1344 1386 1413 1420 1515 2899 2954 3014 3034 3127", "structure_Å": "C1 0.00 0.00 2.58; H2 -1.10 0.02 2.67; H3 0.25 -0.94 2.05; H4 0.43 -0.04 3.59; C5 0.49 1.20 1.81; C6 1.58 1.93 2.29; H7 2.88 1.71 1.12; H8 2.04 1.64 3.23; H9 1.71 2.96 1.97; N10 -0.10 1.50 0.62; Si(s) 3.10 1.65 -0.47; Mo(s) 0.68 2.37 -1.16; Si(s) -1.68 0.90 0.06"}}, "run_times": ["a search for a fragment's poses with the learned potential PET-MAD (70 atoms): 683 s on 16 vCPUs (Intel Xeon).", "a search for a step's saddles with the learned potential PET-MAD (70 atoms): 1,300 s on 16 vCPUs (AMD EPYC).", "rev-vdW-DF2 search for a saddle and its ends in our DFT code, with the learned potential PET-MAD choosing the steps, 2 runs (70 atoms): 936 to 1,643 s each on 16 vCPUs (Intel Xeon).", "rev-vdW-DF2 relaxation of a slab in our DFT code (60 atoms): 35 s on 16 vCPUs (Intel Xeon).", "rev-vdW-DF2 single point on a slab in our DFT code, with a search for lower electronic states, 3 runs (60 to 70 atoms): 21 to 197 s each on 16 vCPUs (AMD EPYC, Intel Xeon).", "r²SCAN+rVV10 single point on a slab in our DFT code, with a search for lower electronic states, 2 runs (60 to 70 atoms): 87 to 94 s each on 16 vCPUs (AMD EPYC, Intel Xeon).", "optB88-vdW single point on a slab in our DFT code, with a search for lower electronic states, 2 runs (60 to 70 atoms): 38 to 60 s each on 16 vCPUs (Intel Xeon).", "RPBE single point on a slab in our DFT code, with a search for lower electronic states, 2 runs (60 to 70 atoms): 33 to 46 s each on 16 vCPUs (Intel Xeon).", "searches for saddles and their ends with a learned potential, and not DFT (70 atoms): 25 s on one shared H100.", "rev-vdW-DF2 force constants of an adsorbate by finite differences in our DFT code, 2 runs (70 atoms): 261 to 320 s each on 16 vCPUs (AMD EPYC)."]}